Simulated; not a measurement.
{"material": "amorphous SiO₂/largely crystalline HfO₂ with an oxide layer of 50% C and 50% Y", "family": "dipole layers between amorphous silica and largely crystalline hafnia", "design": {"dopant": "Y", "codopant": "C", "share": 50}, "added_cations_1e14_per_cm2": {"C": 3.63, "Y": 3.63}, "method": "Learned potentials made this structure. NEP89 quenched the two films, and PET-MAD relaxed them, and then, with every mass set to 25 u, melted the middle of the stack at 5000 K, held it at 3200 K for 4.5 ps, cooled it to 1400 K in 9 ps and then to 100 K, and relaxed it. r²SCAN at 500 eV (PAW, Γ point, dipole correction) then relaxed it for up to 12 steps, towards 0.12 eV/Å. Atoms tagged 0 stayed where the potentials put them, and those tagged 2 moved as one body. The undoped stacks' and crystalline oxides' values were calculated beforehand in the DFT code, with the same PAW files. A threshold shift is the vacuum step of a blank, which is the same stack with a layer of HfO₂, less this stack's. In trials with C alone, no chain of bonds joined the silica to the hafnia in 12 of 16 cells. The shift of such a cell is that of two separate faces with the oxide between them, and not of a bonded gate stack. About half of the carbon was free CO₂.", "check_against_measurements": "This method missed its check: for six elements, differences between mean shifts were 0.32 V off, where 0.25 was allowed and predicting no change gives 0.44. That supports a large change's direction, and not its size. The other quantities are unchecked. No measured shift was compared for C. Measured with Y alone, in other stacks: −0.14 V for 0.1 nm of its oxide, and −0.22 V for 0.7 nm (Zheng et al., IEEE Transactions on Electron Devices, 2022).", "limits": "There is no silicon channel, gate metal or fixed charge, and the layer was put at the interface by hand. The potentials have no explicit long-range electrostatics. PET-MAD's energies favour large dipoles more than r²SCAN's do, so it probably exaggerates differences between layers. The slab's free faces can set its gap. The melt's height is fixed by an assumed volume for each oxide, which the added thickness mostly repeats.", "note": "This is one small glass. Its step scatters from glass to glass by 0.6 to 1.2 V, depending on the layer, so only the mean of many is a prediction. A state's shares are as the DFT code divides it among the atoms, and another division would give other shares.", "zero_of_the_shifts": "The blank only adds HfO₂ to HfO₂, which should shift nothing, yet its vacuum step lies 0.26 ± 0.05 V from that of the stack with no layer, for an unknown cause. So the zero of these shifts is unsure by about that much, and those from the blank were mostly more negative than the measured ones.", "threshold_shift_of_all_cells_V": {"mean": -0.481, "standard_error": 0.088, "cells": 124, "mean_from_the_stack_with_no_layer": -0.215}, "r2SCAN": {"vacuum_step_hafnia_less_silica_eV": -0.862, "slab_gap_eV": 4.476, "highest_filled_state_shares": {"O": 0.95, "Si": 0.0, "Hf": 0.05, "Y": 0.0, "C": 0.0}, "lowest_empty_state_shares": {"O": 0.46, "Si": 0.02, "Hf": 0.07, "Y": 0.27, "C": 0.18}, "threshold_shift_V": -0.658, "largest_force_left_eV_per_angstrom": 0.744, "dopants": {"C": {"effective_coordination_number": 2.22, "oxygen_bond_angstrom": 1.189, "share_of_its_oxygens_on_Si": 0.11, "share_of_its_oxygens_on_Hf": 0.11}, "Y": {"effective_coordination_number": 4.26, "oxygen_bond_angstrom": 2.235, "share_of_its_oxygens_on_Si": 0.5, "share_of_its_oxygens_on_Hf": 0.39}}, "Si_O_Si_bridges": 43, "oxygens_on_one_Si": 10, "O_O_bonds": 0}, "structure_from_the_learned_potentials": {"cell_angstrom": [10.5, 10.5, 30.0], "elements": "O Si O Si O O O Si O O Si Si O O Si Si O Si O Si O O O O O O Si O O Si Si O Si O O O O O O O O O Si O Si Si Si Si O O O O O O O O Si Si O O O O Si Si O O Si O O O O Si O O Hf O Hf O O O O O O O Hf Hf O Hf O O O O O O O O O O O Hf O Hf O O O Hf Hf O Hf O Hf O O O O Hf O O O O O Hf Hf Hf O Hf O Hf O O O O O Hf Hf O Hf Hf Hf O Hf O Hf O Y C Y O O Y O C O O O O O O O O O C C Y O O", "tags": "1001101011100111000101100011100111001000000110010111100010001011001111101211211111111112221221112222222121112221222121212221111122212112222111221111111111111111111111", "positions_angstrom": [[2.696, 3.125, 15.139], [8.084, 5.656, 6.726], [2.458, 1.23, 7.922], [0.517, 1.543, 12.216], [4.015, 6.078, 10.065], [4.621, 7.228, 5.631], [2.557, 2.975, 9.956], [8.967, 0.831, 7.31], [3.56, 6.982, 12.674], [7.465, 9.665, 10.822], [2.926, 3.207, 11.505], [7.81, 8.662, 6.927], [7.625, 8.585, 8.56], [8.368, 7.078, 10.55], [3.037, 6.233, 11.347], [6.448, 9.058, 9.655], [8.011, 5.58, 8.354], [2.859, 3.557, 5.893], [8.404, 7.239, 6.399], [8.524, 8.521, 11.266], [5.014, 1.647, 7.368], [8.165, 10.113, 14.138], [8.721, 4.709, 13.18], [6.356, 9.006, 6.295], [0.539, 3.223, 8.09], [4.599, 8.04, 8.094], [5.979, 2.286, 11.583], [9.198, 4.634, 10.533], [5.641, 8.031, 10.573], [5.016, 5.669, 6.045], [3.93, 6.607, 8.52], [9.919, 9.234, 11.014], [1.224, 7.389, 9.334], [2.613, 4.759, 11.862], [9.648, 1.973, 6.361], [4.716, 5.544, 7.622], [0.773, 0.804, 10.756], [10.43, 6.488, 9.078], [6.643, 5.344, 5.961], [5.637, 10.237, 8.884], [2.336, 6.854, 8.278], [2.965, 3.714, 7.504], [6.07, 1.26, 8.515], [7.156, 3.386, 11.675], [8.575, 8.471, 14.326], [10.417, 3.417, 6.571], [4.815, 8.59, 6.565], [6.685, 10.375, 16.941], [9.85, 0.458, 8.604], [0.344, 0.613, 13.488], [6.44, 0.758, 15.557], [9.732, 2.558, 12.02], [1.703, 7.065, 10.884], [3.967, 4.629, 5.298], [7.546, 1.38, 7.868], [0.984, 8.976, 9.17], [6.562, 0.149, 14.012], [3.644, 0.997, 6.78], [3.87, 9.921, 6.35], [9.304, 4.615, 6.341], [4.477, 2.864, 11.86], [1.226, 3.705, 5.589], [8.992, 5.94, 9.595], [8.707, 3.776, 11.809], [8.76, 9.914, 6.522], [3.258, 1.998, 5.533], [0.096, 10.169, 9.829], [8.212, 7.99, 12.784], [5.987, 1.947, 9.988], [10.181, 8.485, 14.587], [1.905, 2.376, 12.412], [2.073, 2.758, 8.456], [10.21, 10.291, 18.936], [3.215, 9.254, 22.88], [8.717, 3.892, 19.451], [8.424, 8.014, 21.024], [1.462, 8.14, 23.166], [3.352, 2.648, 19.0], [1.401, 7.519, 20.955], [6.18, 5.57, 18.709], [8.228, 9.786, 16.919], [4.99, 5.458, 20.96], [5.001, 2.703, 21.064], [6.669, 5.597, 13.482], [3.268, 6.834, 20.501], [4.926, 4.104, 19.516], [4.872, 0.244, 20.291], [10.213, 0.227, 24.269], [8.462, 4.324, 24.695], [4.961, 4.324, 24.702], [5.677, 9.357, 13.703], [8.464, 1.519, 24.644], [1.465, 9.578, 24.693], [5.009, 8.009, 20.988], [3.025, 5.184, 19.368], [6.769, 3.038, 19.202], [10.212, 9.254, 22.88], [8.461, 9.576, 24.695], [4.962, 6.767, 24.645], [3.214, 5.474, 24.271], [10.21, 1.477, 22.684], [3.215, 0.224, 24.272], [1.46, 6.768, 24.638], [10.235, 2.539, 19.063], [1.459, 1.52, 24.641], [10.345, 1.08, 20.484], [10.032, 6.79, 20.472], [9.671, 2.407, 15.611], [6.713, 0.225, 24.271], [3.215, 4.004, 22.88], [8.461, 2.889, 23.169], [8.356, 0.177, 20.652], [6.709, 4.005, 22.881], [3.214, 1.478, 22.689], [4.963, 9.575, 24.698], [1.53, 3.765, 19.066], [6.707, 6.728, 22.689], [8.291, 5.47, 20.613], [6.71, 9.256, 22.879], [1.663, 0.183, 20.588], [10.212, 6.727, 22.685], [8.461, 8.14, 23.169], [6.711, 5.473, 24.273], [10.013, 4.237, 16.057], [3.418, 8.087, 18.948], [8.534, 9.38, 19.076], [1.524, 2.722, 21.007], [5.033, 9.146, 19.078], [1.465, 4.326, 24.695], [3.214, 6.728, 22.687], [4.966, 1.518, 24.647], [8.474, 2.634, 21.068], [8.464, 6.766, 24.639], [3.168, 1.383, 20.624], [6.64, 6.644, 20.539], [10.214, 4.003, 22.88], [4.963, 8.137, 23.17], [1.464, 2.889, 23.167], [10.214, 5.474, 24.268], [0.131, 5.011, 19.834], [6.74, 1.444, 20.479], [5.367, 9.434, 17.086], [4.962, 2.887, 23.172], [6.711, 1.479, 22.687], [7.644, 6.606, 17.277], [1.765, 8.845, 16.701], [5.735, 7.515, 12.657], [1.522, 9.969, 16.838], [1.118, 4.107, 17.191], [1.369, 7.073, 14.085], [1.977, 7.728, 16.468], [3.198, 10.286, 14.148], [6.798, 0.364, 18.554], [7.936, 4.968, 15.216], [6.343, 1.239, 12.802], [8.813, 4.778, 17.608], [3.67, 0.83, 14.174], [6.747, 8.057, 18.968], [7.686, 7.641, 15.331], [0.358, 5.497, 14.747], [9.354, 7.496, 18.644], [7.713, 5.108, 13.981], [2.892, 4.254, 15.142], [9.913, 0.399, 15.408], [2.683, 9.239, 14.16], [3.142, 5.397, 15.103]]}, "structure_after_r2SCAN": {"cell_angstrom": [10.5, 10.5, 30.0], "elements": "O Si O Si O O O Si O O Si Si O O Si Si O Si O Si O O O O O O Si O O Si Si O Si O O O O O O O O O Si O Si Si Si Si O O O O O O O O Si Si O O O O Si Si O O Si O O O O Si O O Hf O Hf O O O O O O O Hf Hf O Hf O O O O O O O O O O O Hf O Hf O O O Hf Hf O Hf O Hf O O O O Hf O O O O O Hf Hf Hf O Hf O Hf O O O O O Hf Hf O Hf Hf Hf O Hf O Hf O Y C Y O O Y O C O O O O O O O O O C C Y O O", "tags": "1001101011100111000101100011100111001000000110010111100010001011001111101211211111111112221221112222222121112221222121212221111122212112222111221111111111111111111111", "positions_angstrom": [[3.24, 3.93, 14.969], [8.084, 5.656, 6.726], [2.458, 1.23, 7.922], [0.504, 1.614, 12.209], [4.032, 6.16, 10.076], [4.621, 7.228, 5.631], [2.51, 3.053, 9.952], [8.967, 0.831, 7.31], [3.551, 7.21, 12.625], [7.553, 9.784, 10.707], [2.877, 3.357, 11.493], [7.81, 8.662, 6.927], [7.625, 8.585, 8.56], [8.4, 7.124, 10.528], [3.055, 6.362, 11.358], [6.474, 9.096, 9.662], [8.011, 5.58, 8.354], [2.859, 3.557, 5.893], [8.404, 7.239, 6.399], [8.546, 8.595, 11.178], [5.014, 1.647, 7.368], [8.113, 10.479, 13.901], [8.617, 4.653, 13.117], [6.356, 9.006, 6.295], [0.539, 3.223, 8.09], [4.599, 8.04, 8.094], [5.94, 2.585, 11.381], [9.34, 4.689, 10.509], [5.707, 8.123, 10.657], [5.016, 5.669, 6.045], [3.93, 6.607, 8.52], [9.976, 9.268, 11.026], [1.22, 7.394, 9.325], [2.606, 4.902, 11.871], [9.648, 1.973, 6.361], [4.716, 5.544, 7.622], [0.796, 0.842, 10.76], [10.43, 6.488, 9.078], [6.643, 5.344, 5.961], [5.637, 10.237, 8.884], [2.336, 6.854, 8.278], [2.965, 3.714, 7.504], [6.07, 1.26, 8.515], [7.15, 3.644, 11.302], [8.413, 8.865, 14.171], [10.417, 3.417, 6.571], [4.815, 8.59, 6.565], [6.531, 11.005, 16.584], [9.85, 0.458, 8.604], [0.359, 0.73, 13.523], [6.449, 1.366, 15.202], [9.658, 2.55, 11.954], [1.696, 7.146, 10.878], [3.967, 4.629, 5.298], [7.546, 1.38, 7.868], [0.984, 8.976, 9.17], [6.546, 0.562, 13.758], [3.644, 0.997, 6.78], [3.87, 9.921, 6.35], [9.304, 4.615, 6.341], [4.453, 3.088, 11.772], [1.226, 3.705, 5.589], [8.998, 5.965, 9.588], [8.698, 3.813, 11.687], [8.76, 9.914, 6.522], [3.258, 1.998, 5.533], [0.133, 10.199, 9.826], [8.22, 8.182, 12.7], [5.854, 2.077, 9.862], [9.933, 8.769, 14.694], [1.855, 2.514, 12.393], [2.073, 2.758, 8.456], [9.905, 11.243, 18.267], [3.092, 10.107, 22.397], [8.581, 4.716, 18.973], [8.318, 8.837, 20.552], [1.34, 8.993, 22.682], [3.252, 3.45, 18.527], [1.297, 8.35, 20.487], [6.164, 6.311, 18.267], [7.962, 10.175, 16.57], [4.87, 6.256, 20.474], [4.884, 3.527, 20.579], [6.633, 5.755, 13.098], [3.136, 7.606, 20.041], [4.816, 4.89, 19.034], [4.738, 1.064, 19.837], [10.091, 1.08, 23.785], [8.339, 5.178, 24.211], [4.838, 5.177, 24.218], [5.553, 9.848, 13.508], [8.342, 2.372, 24.16], [1.342, 10.432, 24.209], [4.867, 8.802, 20.527], [2.927, 5.985, 18.866], [6.66, 3.794, 18.713], [10.09, 10.108, 22.396], [8.339, 10.43, 24.211], [4.84, 7.62, 24.161], [3.092, 6.327, 23.787], [10.087, 2.33, 22.2], [3.092, 1.077, 23.788], [1.337, 7.621, 24.154], [10.106, 3.393, 18.593], [1.336, 2.373, 24.157], [10.187, 1.928, 19.967], [9.953, 7.571, 20.037], [9.613, 2.825, 15.397], [6.59, 1.078, 23.787], [3.093, 4.858, 22.396], [8.338, 3.742, 22.685], [8.261, 0.988, 20.248], [6.586, 4.858, 22.398], [3.092, 2.331, 22.205], [4.841, 10.428, 24.214], [1.43, 4.57, 18.57], [6.585, 7.581, 22.205], [8.2, 6.293, 20.155], [6.588, 10.109, 22.395], [1.487, 1.019, 19.997], [10.09, 7.58, 22.201], [8.339, 8.993, 22.685], [6.589, 6.326, 23.789], [9.913, 4.72, 15.604], [3.266, 8.86, 18.501], [8.388, 10.125, 18.727], [1.412, 3.549, 20.516], [4.865, 9.923, 18.691], [1.343, 5.179, 24.211], [3.091, 7.581, 22.203], [4.844, 2.371, 24.163], [8.36, 3.451, 20.584], [8.342, 7.619, 24.155], [3.02, 2.195, 20.138], [6.523, 7.428, 20.098], [10.091, 4.856, 22.396], [4.84, 8.99, 22.686], [1.342, 3.742, 22.684], [10.091, 6.327, 23.784], [0.064, 5.834, 19.361], [6.626, 2.247, 20.025], [5.134, 10.211, 16.708], [4.839, 3.74, 22.688], [6.589, 2.332, 22.203], [7.635, 7.375, 16.93], [1.496, 9.088, 16.68], [5.693, 7.83, 12.8], [1.395, 10.246, 16.723], [1.078, 4.725, 16.672], [1.234, 7.592, 13.879], [1.533, 7.94, 16.49], [3.202, 10.558, 14.394], [6.725, 1.09, 18.132], [7.829, 5.44, 14.958], [6.442, 1.591, 12.537], [8.862, 5.56, 17.162], [3.492, 1.167, 14.461], [6.602, 8.834, 18.562], [7.218, 8.104, 14.931], [0.296, 5.906, 14.239], [9.337, 8.324, 18.237], [7.62, 5.319, 13.724], [3.141, 5.066, 15.06], [9.823, 0.791, 15.472], [2.844, 9.437, 14.354], [3.118, 6.233, 15.126]]}, "run_times": ["melt and quench of 2 cells with the learned potential PET-MAD, 64 runs (166 atoms): 2,106 to 6,745 s each on 4 vCPUs (AMD EPYC, Intel Xeon).", "r²SCAN relaxation, 125 runs (166 atoms): 161 to 999 s each on 16 vCPUs (AMD EPYC, Intel Xeon).", "HSE06 single point, 4 runs (166 atoms): 435 to 1,223 s each on 16 vCPUs (AMD EPYC, Intel Xeon)."]}